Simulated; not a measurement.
{"formula": "BaPaNbO6", "space_group": "P-31c", "property": "refractive index and optical absorption", "method": {"name": "r²SCAN by independent particles, moved to HSE06's gap, without excitons, local fields, phonons or spin–orbit coupling", "program": "dft", "known_error": "In our tests on 54 crystals with direct gaps over 1.2 eV, it missed the refractive index measured below the gap by 3% on average, while Abbe numbers were about a quarter too high, and absorption near the edge was often only half the measured."}, "notes": ["If p, d or f levels of Pa form a band edge, spin–orbit coupling mixes them, which can brighten a weak or forbidden transition, though not one that parity forbids, and can shrink the spread between polarisations. r²SCAN misplaces the f levels of Pa, so the transitions from or to them are unreliable.", "The onsets share the error of HSE06's gap. In our three tests on gaps that end in an empty f level, HSE06 without spin–orbit coupling lay 0 to 1.1 eV above the measured optical gap.", "Coordinates of k are in the reciprocal axes of the conventional cell.", "The remaining notes are on the crystal's structure and ground state.", "Few compounds of Pa have been made, so a missing competing phase is likelier than usual.", "Where empty 5f levels set the gap, that in r²SCAN can be far narrower than a hybrid functional's, and we haven't tested it against measurement.", "With spin–orbit coupling a gap in r²SCAN is usually too narrow, so it needn't be nearer the real one than the gap without."], "caution": "Some of these results are doubtful; see the notes after them.", "structure": {"cell": {"a": 5.679, "c": 11.046}, "sites": [["Ba", "2b", 0, 0, 0], ["Pa", "2c", "1/3", "2/3", 0.25], ["Nb", "2d", "2/3", "1/3", 0.25], ["O", "12i", 0.0225, 0.3943, 0.6501]], "relaxed_in": "r²SCAN", "starting_structure": "a calculated one from the Alexandria database"}, "values": {"refractive_index_at_long_wavelengths": 1.96, "electronic_permittivity": 3.85, "refractive_index_at_589_nm": 2.01, "refractive_index_at_589_nm_by_polarisation": {"across c": 2.06, "along c": 1.89}, "birefringence_at_long_wavelengths": 0.153, "birefringence_at_589_nm": 0.169, "abbe_number": 30, "onset_of_direct_absorption_at_1_per_μm_eV": 5.05, "onset_above_band_gap_eV": 0.11, "onset_of_direct_absorption_at_10_per_μm_eV": 5.38, "direct_absorption_at_589_nm_per_μm": 0, "efficiency_of_an_ideal_solar_cell_0.5_μm_thick_by_direct_absorption_percent": 0.0}, "ground_state": {"method": "r²SCAN", "program": "dft", "energy_above_hull_meV_per_atom": 53, "magnetic_order": "none"}, "notes_on_the_results": {"notes": ["Every transition is moved up by 1.20 eV, which makes the least direct gap 5.05 eV, as in HSE06. The band gap in HSE06 is 4.94 eV, and without phonons nothing is absorbed between the two.", "The transition across r²SCAN's least direct gap, at a point near k = (0.6, −0.28, 0.19), is weak: its Kane energy 2|p|²/m is 0.09 eV, as a mean over polarisations (0.13 across c and 0.00 along c). The first transition at that point whose mean Kane energy is 1 eV or more lies 0.69 eV higher.", "Some polarisation reaches 1 per μm at 5.05 eV, and at 5.21 eV all of them do, a spread of 0.16 eV. By axis, it is first reached at 5.05 eV across c and 5.21 eV along c.", "Up to 12 eV, the mean ε₂, smoothed by 0.1 eV, has 5 peaks, of which the lowest in energy and the most prominent are 5.5 at 5.8 eV, 5.7 at 6.1 eV, 4.3 at 7.1 eV and 4.8 at 10.5 eV.", "Spin–orbit coupling, which is left out, narrows the least direct gap by 0.30 eV, and may move the onsets by as much."]}, "run_times": {"this_property": ["HSE06 single point with band energies (18 atoms, 32 k-points, bands at 2 k-points): 88 s on 16 vCPUs (Intel Xeon).", "r²SCAN single point with independent-particle optics (18 atoms, 75 k-points, 179 bands, k·p interpolation between the k-points): 2.8 min on 4 vCPUs (Intel Xeon).", "r²SCAN single point with independent-particle optics (18 atoms, 75 k-points, 1 k-point for the optics, 79 empty bands): 35 s on 4 vCPUs (Intel Xeon).", "Together these used 37 vCPU-minutes."]}}